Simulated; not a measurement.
{"material": "amorphous SiO₂/largely crystalline HfO₂ with an oxide layer of Ta, at 3.6×10¹⁴ cations/cm²", "family": "thinner and thicker dipole layers between amorphous silica and largely crystalline hafnia", "design": {"dopant": "Ta", "codopant": null, "share": 50, "cations": 4}, "added_cations_1e14_per_cm2": {"Ta": 3.63}, "method": "Learned potentials made this structure. NEP89 quenched the two films, and PET-MAD relaxed them, and then, with every mass set to 25 u, melted the middle of the stack at 5000 K, held it at 3200 K for 4.5 ps, cooled it to 1400 K in 9 ps and then to 100 K, and relaxed it. r²SCAN at 500 eV (PAW, Γ point, dipole correction) then relaxed it for up to 12 steps, towards 0.12 eV/Å. Atoms tagged 0 stayed where the potentials put them, and those tagged 2 moved as one body. The undoped stacks' and crystalline oxides' values were calculated beforehand in the DFT code, with the same PAW files. A threshold shift is the vacuum step of a blank, which is the same stack with a layer of HfO₂, less this stack's. The blank's layer has as many cations as this one. What HSE06 adds to the blank is taken from a blank with eight. No cell was tested for whether bonds still join the silica to the hafnia.", "check_against_measurements": "At this dose the method failed its check. With La, Al and Y, mean shifts from the blank were 0.165 V off, where predicting no shift gives 0.166, though the three came out in the measured order. From the stack with no layer, which wasn't the check's zero, they were 0.05 V off. The measured values were interpolated or scaled from other doses, and the other elements and quantities are unchecked at this one. Measured with Ta alone, in other stacks: about +0.1 V from a cap of unknown dose (Sato et al., VLSI Symposium 2008).", "limits": "There is no silicon channel, gate metal or fixed charge, and the layer was put at the interface by hand. The potentials have no explicit long-range electrostatics. PET-MAD's energies favour large dipoles more than r²SCAN's do, so it probably exaggerates differences between layers. The slab's free faces can set its gap. The melt's height is fixed by an assumed volume for each oxide, which the added thickness mostly repeats.", "note": "This is one small glass. Its step scatters from glass to glass by 0.6 to 1.2 V, depending on the layer, so only the mean of many is a prediction. A state's shares are as the DFT code divides it among the atoms, and another division would give other shares.", "zero_of_the_shifts": "The blank only adds HfO₂ to HfO₂, which should shift nothing, yet its vacuum step lies 0.21 ± 0.05 V from that of the stack with no layer, for an unknown cause. So the zero of these shifts is unsure by about that much, and those from the blank were mostly more negative than the measured ones.", "threshold_shift_of_all_cells_V": {"mean": -0.264, "standard_error": 0.068, "cells": 128, "mean_from_the_stack_with_no_layer": -0.051}, "r2SCAN": {"vacuum_step_hafnia_less_silica_eV": -2.083, "slab_gap_eV": 4.089, "highest_filled_state_shares": {"O": 0.96, "Si": 0.03, "Hf": 0.01, "Ta": 0.0}, "lowest_empty_state_shares": {"O": 0.35, "Si": 0.0, "Hf": 0.22, "Ta": 0.43}, "threshold_shift_V": 0.911, "largest_force_left_eV_per_angstrom": 0.088, "dopants": {"Ta": {"effective_coordination_number": 4.69, "oxygen_bond_angstrom": 1.935, "share_of_its_oxygens_on_Si": 0.14, "share_of_its_oxygens_on_Hf": 0.9}}, "Si_O_Si_bridges": 44, "oxygens_on_one_Si": 8, "O_O_bonds": 0}, "structure_from_the_learned_potentials": {"cell_angstrom": [10.5, 10.5, 28.0], "elements": "O Si O Si O O O Si O O Si Si O O Si Si O Si O Si O O O O O O Si O O Si Si O Si O O O O O O O O O Si O Si Si Si Si O O O O O O O O Si Si O O O O Si Si O O Si O O O O Si O O Hf O Hf O O O O O O O Hf Hf O Hf O O O O O O O O O O O Hf O Hf O O O Hf Hf O Hf O Hf O O O O Hf O O O O O Hf Hf Hf O Hf O Hf O O O O O Hf Hf O Hf Hf Hf O Hf O Hf O Ta O O O O O O Ta O O Ta O O Ta", "tags": "10011010111001110001011000111001110010000001100101111000100010110011111012112111111111122212211122222221211122212221212122211111222121122221112211111111111111", "positions_angstrom": [[5.22, 0.77, 11.483], [8.084, 5.656, 6.555], [2.458, 1.23, 7.752], [1.365, 2.156, 10.89], [4.102, 6.079, 9.877], [4.621, 7.228, 5.46], [2.167, 3.133, 9.842], [8.967, 0.831, 7.14], [4.039, 6.833, 12.346], [5.793, 8.72, 10.805], [3.359, 3.396, 12.554], [7.81, 8.662, 6.757], [7.625, 8.585, 8.39], [8.484, 6.754, 10.683], [3.155, 6.158, 11.199], [6.733, 9.339, 9.592], [8.011, 5.58, 8.184], [2.859, 3.557, 5.723], [8.404, 7.239, 6.229], [8.647, 6.971, 12.296], [5.014, 1.647, 7.198], [7.425, 6.452, 13.196], [10.288, 2.414, 11.188], [6.356, 9.006, 6.125], [0.539, 3.223, 7.92], [4.599, 8.04, 7.924], [5.85, 2.222, 11.119], [9.046, 4.344, 10.173], [2.872, 9.251, 16.941], [5.016, 5.669, 5.875], [3.93, 6.607, 8.35], [7.746, 10.206, 10.581], [1.251, 7.376, 9.203], [2.713, 4.755, 11.914], [9.648, 1.973, 6.191], [4.716, 5.544, 7.452], [1.47, 0.777, 10.085], [10.43, 6.488, 8.908], [6.643, 5.344, 5.791], [5.637, 10.237, 8.714], [2.336, 6.854, 8.108], [2.965, 3.714, 7.334], [6.07, 1.26, 8.345], [7.453, 2.453, 11.372], [4.028, 7.808, 13.624], [10.417, 3.417, 6.401], [4.815, 8.59, 6.395], [8.826, 9.98, 11.854], [9.85, 0.458, 8.434], [10.147, 9.87, 10.952], [6.647, 9.982, 13.129], [2.293, 2.202, 12.207], [1.84, 7.005, 10.695], [3.967, 4.629, 5.128], [7.546, 1.38, 7.698], [0.984, 8.976, 9.0], [5.452, 9.769, 12.049], [3.644, 0.997, 6.61], [3.87, 9.921, 6.18], [9.304, 4.615, 6.171], [4.848, 3.252, 11.891], [1.226, 3.705, 5.419], [9.017, 5.809, 9.458], [8.886, 3.242, 11.347], [8.76, 9.914, 6.352], [3.258, 1.998, 5.363], [0.303, 10.296, 9.567], [4.16, 9.284, 12.915], [5.783, 2.336, 9.51], [10.005, 6.233, 12.934], [8.857, 3.842, 12.844], [2.073, 2.758, 8.286], [8.637, 5.304, 15.364], [3.218, 9.231, 21.051], [6.54, 0.536, 14.797], [6.903, 10.047, 18.066], [1.465, 8.117, 21.336], [6.055, 2.472, 16.993], [1.745, 5.574, 18.397], [3.316, 3.388, 14.2], [0.941, 5.105, 15.303], [0.47, 7.465, 16.898], [3.252, 4.684, 16.334], [5.604, 2.237, 14.452], [3.714, 6.077, 18.889], [4.839, 8.942, 17.489], [4.585, 0.146, 18.59], [10.216, 0.204, 22.439], [8.465, 4.301, 22.865], [4.964, 4.301, 22.872], [1.517, 0.311, 18.605], [8.467, 1.495, 22.814], [1.468, 9.555, 22.863], [4.93, 7.782, 19.29], [4.875, 2.598, 19.303], [9.162, 0.531, 13.069], [10.215, 9.231, 21.05], [8.464, 9.553, 22.865], [4.965, 6.744, 22.815], [3.217, 5.451, 22.441], [10.213, 1.454, 20.854], [3.218, 0.2, 22.442], [1.463, 6.745, 22.808], [8.391, 2.214, 19.06], [1.462, 1.497, 22.811], [10.322, 1.616, 18.625], [0.012, 6.47, 18.736], [8.792, 5.368, 18.578], [6.716, 0.202, 22.441], [3.218, 3.981, 21.05], [8.464, 2.866, 21.339], [5.441, 9.943, 15.894], [6.712, 3.982, 21.051], [3.217, 1.454, 20.859], [4.966, 9.552, 22.868], [2.237, 6.5, 16.09], [6.71, 6.705, 20.859], [1.176, 8.166, 19.182], [6.713, 9.233, 21.049], [1.447, 2.725, 19.244], [10.215, 6.703, 20.855], [8.464, 8.116, 21.339], [6.714, 5.45, 22.443], [1.796, 3.267, 15.751], [3.84, 7.057, 17.186], [9.97, 1.023, 14.841], [9.683, 10.122, 17.95], [3.18, 1.578, 18.689], [1.468, 4.303, 22.865], [3.217, 6.704, 20.857], [4.969, 1.495, 22.817], [8.258, 0.862, 15.74], [8.467, 6.742, 22.809], [6.966, 6.672, 15.109], [7.016, 6.184, 18.84], [10.217, 3.979, 21.05], [4.966, 8.114, 21.34], [1.467, 2.865, 21.337], [10.217, 5.451, 22.438], [8.573, 7.872, 19.052], [6.462, 1.495, 18.673], [0.304, 2.239, 16.775], [4.965, 2.864, 21.342], [6.714, 1.456, 20.857], [9.852, 4.78, 14.147], [0.27, 2.881, 14.337], [8.25, 8.359, 15.692], [5.38, 5.093, 18.732], [8.761, 8.537, 12.556], [2.681, 7.511, 14.488], [5.918, 4.929, 15.549], [8.242, 8.943, 17.453], [6.652, 7.418, 17.282], [5.277, 7.528, 14.599], [1.119, 9.337, 17.41], [0.593, 10.145, 15.721], [3.292, 2.226, 16.745], [4.923, 3.406, 15.779]]}, "structure_after_r2SCAN": {"cell_angstrom": [10.5, 10.5, 28.0], "elements": "O Si O Si O O O Si O O Si Si O O Si Si O Si O Si O O O O O O Si O O Si Si O Si O O O O O O O O O Si O Si Si Si Si O O O O O O O O Si Si O O O O Si Si O O Si O O O O Si O O Hf O Hf O O O O O O O Hf Hf O Hf O O O O O O O O O O O Hf O Hf O O O Hf Hf O Hf O Hf O O O O Hf O O O O O Hf Hf Hf O Hf O Hf O O O O O Hf Hf O Hf Hf Hf O Hf O Hf O Ta O O O O O O Ta O O Ta O O Ta", "tags": "10011010111001110001011000111001110010000001100101111000100010110011111012112111111111122212211122222221211122212221212122211111222121122221112211111111111111", "positions_angstrom": [[5.297, 0.831, 11.478], [8.084, 5.656, 6.555], [2.458, 1.23, 7.752], [1.414, 2.164, 10.873], [4.121, 6.098, 9.873], [4.621, 7.228, 5.46], [2.185, 3.163, 9.83], [8.967, 0.831, 7.14], [4.057, 6.885, 12.327], [5.769, 8.713, 10.738], [3.448, 3.43, 12.432], [7.81, 8.662, 6.757], [7.625, 8.585, 8.39], [8.472, 6.841, 10.599], [3.174, 6.205, 11.185], [6.733, 9.331, 9.558], [8.011, 5.58, 8.184], [2.859, 3.557, 5.723], [8.404, 7.239, 6.229], [8.717, 7.053, 12.192], [5.014, 1.647, 7.198], [7.473, 6.584, 13.077], [10.359, 2.47, 11.222], [6.356, 9.006, 6.125], [0.539, 3.223, 7.92], [4.599, 8.04, 7.924], [5.928, 2.267, 11.072], [9.077, 4.399, 10.216], [3.167, 9.744, 16.729], [5.016, 5.669, 5.875], [3.93, 6.607, 8.35], [7.741, 10.204, 10.524], [1.251, 7.377, 9.197], [2.744, 4.789, 11.883], [9.648, 1.973, 6.191], [4.716, 5.544, 7.452], [1.509, 0.792, 10.054], [10.43, 6.488, 8.908], [6.643, 5.344, 5.791], [5.637, 10.237, 8.714], [2.336, 6.854, 8.108], [2.965, 3.714, 7.334], [6.07, 1.26, 8.345], [7.531, 2.451, 11.335], [4.072, 7.922, 13.556], [10.417, 3.417, 6.401], [4.815, 8.59, 6.395], [8.748, 10.052, 11.867], [9.85, 0.458, 8.434], [10.117, 10.128, 11.002], [6.788, 9.89, 12.927], [2.405, 2.205, 12.149], [1.849, 7.03, 10.689], [3.967, 4.629, 5.128], [7.546, 1.38, 7.698], [0.984, 8.976, 9.0], [5.489, 9.793, 11.953], [3.644, 0.997, 6.61], [3.87, 9.921, 6.18], [9.304, 4.615, 6.171], [4.931, 3.337, 11.779], [1.226, 3.705, 5.419], [9.018, 5.831, 9.443], [8.944, 3.277, 11.369], [8.76, 9.914, 6.352], [3.258, 1.998, 5.363], [0.306, 10.319, 9.576], [4.201, 9.383, 12.835], [5.823, 2.369, 9.476], [10.064, 6.245, 12.754], [8.868, 3.845, 12.88], [2.073, 2.758, 8.286], [8.748, 5.471, 15.256], [3.459, 9.606, 20.847], [6.964, 0.662, 14.466], [7.127, 10.314, 17.958], [1.707, 8.491, 21.132], [6.308, 2.734, 16.816], [1.912, 5.899, 18.189], [3.516, 3.409, 14.069], [1.031, 5.245, 15.208], [0.676, 7.795, 16.743], [3.431, 4.91, 16.091], [5.959, 2.357, 14.267], [3.892, 6.446, 18.706], [5.089, 9.269, 17.267], [4.852, 0.473, 18.398], [10.458, 0.578, 22.235], [8.706, 4.676, 22.661], [5.205, 4.675, 22.668], [1.779, 0.605, 18.487], [8.709, 1.87, 22.61], [1.709, 9.93, 22.659], [5.183, 8.13, 19.08], [5.121, 2.925, 19.106], [8.97, 0.629, 13.157], [10.456, 9.606, 20.846], [8.706, 9.928, 22.661], [5.206, 7.119, 22.611], [3.458, 5.826, 22.237], [10.454, 1.829, 20.65], [3.459, 0.575, 22.238], [1.704, 7.12, 22.604], [8.646, 2.504, 18.864], [1.703, 1.871, 22.608], [10.562, 1.874, 18.466], [0.161, 6.828, 18.534], [8.961, 5.732, 18.422], [6.957, 0.576, 22.237], [3.46, 4.356, 20.846], [8.705, 3.24, 21.135], [5.88, 10.172, 15.671], [6.953, 4.357, 20.848], [3.459, 1.829, 20.655], [5.208, 9.927, 22.664], [2.346, 6.642, 15.977], [6.952, 7.08, 20.655], [1.497, 8.478, 18.992], [6.954, 9.608, 20.845], [1.676, 3.043, 19.024], [10.457, 7.078, 20.651], [8.706, 8.491, 21.135], [6.956, 5.825, 22.239], [2.013, 3.462, 15.557], [3.914, 7.424, 17.019], [10.199, 1.194, 14.8], [10.016, 10.395, 17.772], [3.436, 1.882, 18.512], [1.71, 4.678, 22.661], [3.458, 7.079, 20.654], [5.21, 1.87, 22.613], [8.525, 0.767, 15.804], [8.708, 7.117, 22.605], [7.073, 6.872, 14.982], [7.194, 6.604, 18.636], [10.458, 4.354, 20.846], [5.207, 8.489, 21.136], [1.709, 3.24, 21.134], [10.458, 5.826, 22.234], [8.809, 8.259, 18.77], [6.704, 1.772, 18.495], [0.489, 2.385, 16.557], [5.206, 3.239, 21.138], [6.956, 1.831, 20.653], [9.944, 4.888, 14.052], [0.475, 3.022, 14.16], [8.485, 8.502, 15.466], [5.569, 5.49, 18.56], [8.963, 8.59, 12.496], [2.711, 7.708, 14.399], [6.068, 5.1, 15.351], [8.484, 9.366, 17.115], [6.805, 7.754, 17.043], [5.337, 7.679, 14.518], [1.433, 9.628, 17.27], [0.867, 10.355, 15.498], [3.544, 2.48, 16.569], [5.163, 3.526, 15.552]]}, "run_times": ["melt and quench of 2 cells with the learned potential PET-MAD, 64 runs (158 atoms): 1,997 to 5,531 s each on 4 vCPUs (AMD EPYC, Intel Xeon).", "r²SCAN relaxation, 128 runs (158 atoms): 118 to 1,079 s each on 16 vCPUs (AMD EPYC, Intel Xeon).", "HSE06 single point, 4 runs (158 atoms): 459 to 984 s each on 16 vCPUs (AMD EPYC, Intel Xeon)."]}